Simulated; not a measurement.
{"film": "amorphous In–W–Zn oxide (In:W:Zn = 3:1:2)", "atoms_in_a_cell": {"In": 30, "W": 10, "Zn": 20, "O": 95}, "method": "Plane-wave PAW calculations in our DFT code, on periodic amorphous cells of 52 to 72 metal atoms, which a learned potential quenched and r²SCAN relaxed. The other methods are single points there, and the nuclei are at rest. DD-PBE0 has 1/ε∞ of exact exchange, and HISS is a double range-separated hybrid. DD-RSH-CAM has Thomas and Fermi's range here, counting any filled outer d shells, which isn't fitted to ε(q) as the published method's is. In the gaps that share is 0.254 and that range 1.26 Å⁻¹, while for ε∞ DD-PBE0's share is 1.11 over r²SCAN's ε∞ of the cell. The structures are from the one k-point (¼, ¼, ¼), and the levels and masses from a 2×2×2 mesh that includes Γ. Permittivities are by perturbation theory, with the field on a shifted 2×2×2 mesh in r²SCAN, and at that one k-point in DD-PBE0, which lowered a hybrid's ε∞ by 1% in a cell of InGaZnO₄. The middle of the smooth cutoff is at 540 eV, or 510 in the hybrids and 570 in TASK, and the ageing's trials were at 330.", "film's_making": "The film is modelled by 6 cubic and periodic cells of 155 atoms, with no surface and no hydrogen of their own. They're fully oxidised (In at +3, W at +6, Zn at +2), so no cation dopes them, and they have no carriers. A learned potential cooled each from a melt, at 30 K/ps from 1,900 to 700 K, at no pressure. Its cations began mixed at random, and cells so small can't show whether they would separate. r²SCAN relaxed the cells to zero pressure, though a cube keeps a shear stress, mostly of 1 to 2 GPa, and aged them: it put a vacancy (neutral, and +2) or a proton at each O, or a hydride beside each metal atom, relaxed, undid that and relaxed again, and kept forms that were over 0.04 eV lower with no O–O or metal–metal bond. A wider search can still find lower ones. A sputtered or ALD film isn't made so, and its structure may differ.", "definitions": "The gap is from the highest filled level to the lowest empty one. The former is a localised tail state, so it isn't a Tauc gap. An edge's zero is the electrostatic potential within 0.5 Å of the O nuclei, less the free atom's, as a mean. It depends on the PAW datasets, so only changes between films in one method mean anything. Those aren't band offsets, since the zero moves with O's neighbours, as a core level does. The mass is the mean of three at the conduction band's minimum, with no carriers. The ions' part is harmonic and at fixed strain, and one soft mode can raise it greatly, so a film's is its cells' median. A metal atom is bonded to each O within 2.65 Å for In, 2.55 Å for W and 2.5 Å for Zn. The number of atoms that a state is spread over is the inverse of the sum of their shares' squares. Bragg strength is the mean of the three largest |⟨exp(ik·r)⟩|², and crystal-like atoms are counted by Steinhardt's q₆, each for the more ordered of the cations and the anions. A cell that passed 0.35 or 25% was dropped.", "known_errors": "The following tests are of the same methods in amorphous In–Ga–Zn oxides, and not in this film. In one cell of InGaZnO₄, Γ alone gave gaps within 0.05 eV (1.1%) of this mesh's in r²SCAN, TASK, HSE06, PBE0, DD-RSH-CAM and G₀W₀, and finer meshes raised r²SCAN's ε∞ by 0.4%. G₀W₀'s gap there, at Γ, was 21% wider from HSE06 than from r²SCAN. Before any ageing, eight cells of InGaZnO₄ that were three times as large had mean gaps at Γ 11 ± 4% narrower in r²SCAN and 7 ± 2% in HSE06 than eight of 168 atoms (with standard errors). So the gap isn't converged in size, probably since a larger cell holds a deeper tail state. In r²SCAN those cells were 1.3 ± 0.8% denser, and their mean bonds 0.1 to 0.2% longer. For ten cells drawn at random across the films, r²SCAN in VASP (at 600 eV, with its own PAW datasets) gave gaps at Γ 1.2 to 2.7% narrower than our DFT code's, and pressures of 0.8 to 1.1 GPa, which our DFT code's stiffnesses turn into 0.8 to 1.2% more volume. With harder datasets, at 750 eV and Γ alone, one of them had −0.6 GPa.", "lab_check": "Measured amorphous oxides with Sn, Si or Mg were compared with the nearest of our films, or with a mean of two. Films with W, Al, Hf or any other added cation weren't checked, nor were any masses, edges or permittivities. Four densities, of In–Si and In–Sn oxides, were 7.2% off in r²SCAN (root mean square), and their changes by 60% of the measured ones, which misses our bars of 5 and 50%. In–Si's three were 5 to 9% too high and In–Sn's 4% too low, but they were measured in different ways. With no bar set, ours were 16 and 21% denser than an ALD Sn–Zn oxide and SnO₂ from solution. The peaks of nine In–O, Sn–O and Zn–O bond lengths were 0.8% off (root mean square), within our bar of 2%. Against six measured gaps of oxides with Sn or Mg, HSE06's were 17 to 45% too narrow (31% on average), which misses our bar of 15%, r²SCAN's 63% and TASK's 36%, while DD-RSH-CAM's were on average 18% too wide. HISS's and DD-PBE0's were 12 and 15% off, either way (root mean squares). No method gave the changes from film to film better than guessing none, though the papers' ways of reading a gap differ by about as much as their films do. A measured gap is an extrapolated onset, which leaves out the tail states that set these.", "cell": 6, "structure_in_r²SCAN": {"cube's_side_Å": 12.5461, "positions_Å": ["In 11.336 8.933 11.881", "In 3.849 6.508 11.677", "In 0.723 1.680 9.026", "In 1.658 8.149 9.723", "In 9.530 0.824 8.783", "In 2.447 3.121 11.703", "In 8.940 7.427 2.199", "In 11.126 11.945 5.668", "In 10.845 3.769 8.178", "In 1.827 8.769 0.833", "In 5.553 8.727 7.150", "In 12.261 10.811 8.857", "In 7.381 5.266 4.484", "In 5.034 8.348 1.605", "In 2.918 11.417 8.628", "In 4.435 6.053 8.266", "In 6.300 11.801 2.181", "In 8.373 2.587 11.992", "In 1.525 12.219 11.844", "In 7.956 12.103 5.540", "In 9.279 9.593 9.220", "In 10.589 5.592 4.862", "In 10.622 12.165 11.961", "In 3.144 11.033 2.437", "In 2.158 1.071 5.612", "In 3.682 7.853 4.464", "In 9.606 5.854 10.641", "In 4.695 11.667 5.457", "In 9.130 2.468 5.560", "In 1.389 10.190 5.870", "W 1.102 2.130 2.352", "W 9.276 8.618 5.641", "W 5.359 2.039 0.856", "W 10.440 1.247 2.136", "W 12.351 10.829 2.471", "W 0.441 5.665 12.413", "W 7.201 3.729 8.325", "W 2.304 3.949 7.241", "W 6.216 11.535 8.761", "W 7.983 9.259 12.291", "Zn 4.506 5.134 5.183", "Zn 5.814 4.006 10.918", "Zn 9.455 4.468 2.249", "Zn 4.601 10.294 11.714", "Zn 5.740 2.175 4.383", "Zn 12.193 2.623 5.146", "Zn 6.377 5.424 0.931", "Zn 0.637 5.310 9.338", "Zn 0.713 7.074 6.202", "Zn 11.205 7.442 8.345", "Zn 3.466 5.026 2.018", "Zn 7.510 12.229 11.516", "Zn 7.986 6.569 7.526", "Zn 4.208 0.721 10.715", "Zn 11.475 3.124 11.833", "Zn 6.717 7.269 10.261", "Zn 1.599 4.867 4.335", "Zn 12.331 7.093 2.845", "Zn 6.555 9.256 4.307", "Zn 4.580 1.775 7.380", "O 0.065 6.050 4.478", "O 1.524 1.723 0.636", "O 3.203 11.432 10.843", "O 3.627 7.315 9.712", "O 4.957 10.491 1.160", "O 1.537 3.182 5.430", "O 5.670 7.768 3.539", "O 0.065 0.832 5.636", "O 6.614 3.593 0.306", "O 0.041 8.948 2.256", "O 10.109 1.117 3.922", "O 8.345 5.330 9.032", "O 9.608 0.560 6.533", "O 11.107 5.568 9.161", "O 2.076 1.403 10.606", "O 11.466 10.685 0.760", "O 4.729 9.558 5.406", "O 9.333 10.297 11.312", "O 10.533 6.160 2.721", "O 9.113 4.095 4.200", "O 1.342 6.395 10.870", "O 12.001 2.624 3.040", "O 1.872 5.476 6.400", "O 7.238 8.256 1.149", "O 4.685 6.312 1.181", "O 7.817 5.646 2.260", "O 1.845 8.325 5.331", "O 1.851 3.718 2.612", "O 4.535 6.835 6.309", "O 6.464 9.054 11.317", "O 11.282 8.940 9.713", "O 8.974 2.845 7.806", "O 12.284 4.343 0.827", "O 9.367 2.675 1.643", "O 9.767 4.104 11.738", "O 8.926 8.654 3.854", "O 1.619 9.766 8.484", "O 4.306 3.300 1.557", "O 7.427 1.475 4.987", "O 6.287 7.256 8.401", "O 7.159 11.040 3.913", "O 9.642 8.488 0.552", "O 4.565 11.939 3.448", "O 2.767 11.665 6.319", "O 0.515 4.012 11.041", "O 8.770 6.522 5.497", "O 2.724 4.688 8.883", "O 0.843 9.009 11.574", "O 9.489 12.470 1.513", "O 1.268 10.933 3.682", "O 6.042 1.404 2.459", "O 11.250 1.515 0.284", "O 3.691 8.525 12.340", "O 2.066 1.080 3.393", "O 9.106 0.712 11.021", "O 12.231 0.237 2.250", "O 6.382 2.348 7.575", "O 4.263 0.665 0.448", "O 4.590 0.296 8.726", "O 10.941 7.869 5.622", "O 7.403 8.646 6.066", "O 7.513 0.211 8.806", "O 7.277 10.053 8.788", "O 1.602 11.039 1.065", "O 6.306 11.683 6.769", "O 3.117 8.871 2.568", "O 10.238 11.407 8.771", "O 7.231 4.771 6.752", "O 7.554 10.867 0.508", "O 11.450 6.573 11.934", "O 2.547 4.985 0.061", "O 7.452 3.046 10.087", "O 4.731 10.257 8.356", "O 2.512 2.027 7.581", "O 9.410 10.428 5.876", "O 1.050 12.355 8.387", "O 11.202 2.024 9.325", "O 0.496 3.627 8.097", "O 12.320 11.824 10.837", "O 12.114 10.471 6.686", "O 9.427 8.071 7.697", "O 5.883 11.629 10.636", "O 5.603 4.503 8.970", "O 1.039 6.742 1.244", "O 11.121 10.863 3.727", "O 4.338 1.266 5.497", "O 4.051 3.930 6.682", "O 10.941 3.779 6.045", "O 5.748 4.118 4.167", "O 3.225 5.813 3.829", "O 5.898 5.927 11.396", "O 8.602 7.763 10.768", "O 4.513 2.611 11.382", "O 0.535 7.075 8.152", "O 6.885 1.165 12.543"], "greatest_shear_stress_from_being_held_cubic_GPa": 1.1}, "network_in_r²SCAN": {"percent_of_atoms_by_their_number_of_bonds": {"In": {"4": 3, "5": 50, "6": 47}, "W": {"5": 10, "6": 90}, "Zn": {"4": 55, "5": 35, "6": 10}, "O": {"2": 12, "3": 47, "4": 41}}, "bonds'_quartiles_Å": {"In–O": [2.103, 2.164, 2.224], "W–O": [1.824, 1.906, 2.043], "Zn–O": [1.961, 2.016, 2.096]}, "percent_of_linked_polyhedra_that_share": {"a corner": 75, "an edge": 25, "a face": 0}, "radius_of_a_cell's_widest_void_to_the_nuclei_Å": 2.4, "Bragg_strength": 0.19, "percent_of_crystal-like_atoms": 3, "mean_Bader_charges_e": {"In": 1.95, "W": 3.08, "Zn": 1.34, "O": -1.22}}, "edge_states_in_HSE06": {"highest_filled": {"atoms_that_it_is_spread_over": 12, "percent_on": {"In": 2, "W": 1, "Zn": 8, "O": 89}}, "lowest_empty": {"atoms_that_it_is_spread_over": 124, "percent_on": {"In": 33, "W": 3, "Zn": 11, "O": 53}}}, "warnings_on_these_values": ["permittivities: soft_polar_mode", "DD-PBE0's ε∞: coarse_field_mesh"], "values": {"gap, in eV": {"r²SCAN": 1.95, "TASK": 2.86, "HSE06": 3.04, "HISS": 3.93, "DD-PBE0": 3.79, "DD-RSH-CAM": 4.58}, "valence edge against a reference at the O atoms, in eV": {"r²SCAN": -10.14, "TASK": -10.62, "HSE06": -10.93, "HISS": -11.94, "DD-PBE0": -11.37, "DD-RSH-CAM": -12.15}, "conduction edge against a reference at the O atoms, in eV": {"r²SCAN": -8.19, "TASK": -7.76, "HSE06": -7.89, "HISS": -8.01, "DD-PBE0": -7.58, "DD-RSH-CAM": -7.57}, "electron's effective mass, in m₀": {"r²SCAN": 0.345, "TASK": 0.449, "HSE06": 0.358}, "optical permittivity ε∞": {"r²SCAN": 4.48, "DD-PBE0": 4.04}, "ions' part of the static permittivity": {"r²SCAN": 16.7}, "density, in g/cm³": {"r²SCAN": 6.82}, "mean In–O bond, in Å": {"r²SCAN": 2.176}, "mean W–O bond, in Å": {"r²SCAN": 1.946}, "mean Zn–O bond, in Å": {"r²SCAN": 2.04}, "mean number of bonds of In": {"r²SCAN": 5.43}, "mean number of bonds of W": {"r²SCAN": 5.9}, "mean number of bonds of Zn": {"r²SCAN": 4.55}, "mean number of bonds of O": {"r²SCAN": 3.29}}, "ageing_in_r²SCAN": {"trials": 835, "distinct_lower_forms_found,_summed_over_their_rounds": 7, "lower_forms_taken": 3, "each_cell's_fall_in_energy_eV": [1.25], "like_trials_afterwards_at_random_sites": 24, "falls_of_over_0.04_eV_in_those": []}, "note_on_the_runs": "A run of the ageing, or of its test, holds up to about 50 relaxations, of which only the longest gives the steps and atoms below. A figure in a warning there is one run's.", "run_times": ["anneals by molecular dynamics, and relaxations with a learned potential, and not DFT, 3 runs (155 atoms): 116 to 823 s each on one shared H100.", "r²SCAN relaxation of the atoms and the volume, in our DFT code, 3 runs (155 atoms): 81 to 140 s each on 16 vCPUs (AMD EPYC, Intel Xeon).", "rough r²SCAN relaxations that age the cell, in our DFT code, 279 runs (154 to 156 atoms): 187 to 2,414 s each on 8 vCPUs (AMD EPYC, Intel Xeon).", "r²SCAN relaxations of the ageing's lower forms, in our DFT code, 2 runs (155 atoms): 130 to 298 s each on 16 vCPUs (Intel Xeon).", "permittivities by perturbation theory, in r²SCAN and then DD-PBE0, in our DFT code (155 atoms): 95 s on one H100.", "single points in r²SCAN, TASK, HSE06, HISS, DD-PBE0, DD-RSH-CAM, with the search for lower states, in our DFT code (155 atoms): 194 s on one H100.", "effective masses by perturbation theory, in r²SCAN, TASK and HSE06, in our DFT code (155 atoms): 28 s on one H100.", "r²SCAN relaxations that test the cell's ageing, in our DFT code (156 atoms): 3,018 s on 16 vCPUs (AMD EPYC)."]}